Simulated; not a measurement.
{"step": "Mo((CH3)3CN)2(N(CH3)2)2* → Mo((CH3)3CN)2(CH3NCH2)(N(CH3)2)* + H*", "covered_by": "H*, 8 in the cell, or 4.8 a nm²", "face": "tetragonal MoSi₂(112)", "about": "Part of a network of reactions for the thermal atomic layer deposition of MoSi2 on itself. The slab was cut from the crystal at rev-vdW-DF2's lattice (a = 3.215, c = 7.867 Å), and is 8.3 Å thick, with its lowest 57% of atoms held and Si outermost. In rev-vdW-DF2 it had the lowest surface energy of 19 endings of 9 low-index faces that aren't polar, each in its smallest cell, at chemical potentials midway between those of the film's equilibria with its two neighbouring solids. In rev-vdW-DF2's tests of this slab with Cl, CO and an adatom, a finer k-mesh than the energies' moved an energy of adsorption by up to 0.02 eV (1.8%), a wider cell (where the site was the same) by 0.03 eV (2.3%), and more held layers by 0.09 eV (7.4%), where the percentages are of those energies' mean size. Its outer atoms shift off their symmetric places, in patterns that lie within 0.02 eV a cell of one another. The film is taken to be this form of the crystal, though it may grow in another, or be amorphous.", "method": "Plane-wave PAW DFT in our DFT code. rev-vdW-DF2 made the structures and vibrations, from starts that learned potentials proposed, and r²SCAN+rVV10, optB88-vdW and RPBE are single points on those structures. optB88-vdW is close kin to rev-vdW-DF2, so their agreement shows little. RPBE has no dispersion, so it binds large fragments too weakly, to the slab and to each other. A star marks what is adsorbed. Energies are electronic, with no zero-point energy unless they say so. PET-MAD ran with D3 dispersion. The slab is Mo32Si80, with its lowest 64 atoms held, in a cell of 1.65 nm² by 27.5 Å, with a dipole correction. Its k-mesh is 2×2 shifted for structures and 2×2 shifted for energies, which are extrapolated from a Gaussian smearing of 0.2 eV. Each energy had a search for lower electronic states. rev-vdW-DF2's also tested for a magnet, and the other methods have spin only where it found one. In a bond or a structure the slab's atoms are marked (s) and the layer's (l), and z is from the slab's highest atom under the layer alone. Atoms count as bonded within 1.22 times the sum of their covalent radii plus 0.1 Å, and hollows of different stacking aren't told apart. Wavenumbers are with the slab held still, so by the reduced mass the stretch of a bond to one of its atoms is too low, by up to about half where that atom is much the lighter. The layer is held still too, so the stretch of a heavy atom's bond to one of its light atoms can be several times too low. The layer's copies are spectators, and whatever the equation names is added to them. Every structure has that same count, which stay whole on the slab but are arranged anew, and its energy is taken against the layer alone, as its own search arranged it, which needn't be the lowest way. What is added can squeeze the spectators into the rest of a small cell, which can cost more than on a wide face at this coverage. Only a metal atom that is added, bare or in a complex, may bond to spectators, and not if one of its ligands is their like. Any other bond to one counts as another species, and so as another step. Whether such a layer would form, or last at a process's temperature, isn't tested here. Each reactant and product is at its lowest found, in a cell of its own with the whole layer. But Mo((CH3)3CN)2(N(CH3)2)2* was sought by landing the free molecule, so a lower form may lie behind a barrier. A path may pass through such a form, and the values still count from the given one.", "the_layer_alone_in_rev-vdW-DF2": {"copies_by_their_bonds": {"H to 1 Si": 7, "H to 1 Mo and 1 Si": 1}}, "search": "The learned potential PET-MAD began 18 scans and 40 guesses with the bonds half made, tried tops in 64 further arrangements of the spectators, and refined the lowest. A further search put DFT's top on the clean face among the spectators. Another search began from a low pose of Mo((CH3)3CN)2(N(CH3)2)2* that DFT had relaxed, and DFT also tried pulling that apart. DFT tried only the lowest few paths, and a lower one may exist. Moves between sites, of the spectators too, are taken to be faster than the step.", "known_errors": ["Against 15 barriers of small molecules on Ru, Rh, Ir and NiAl, derived from measurements (three are those of functionals that match molecular beams, one of them RPBE), the mean absolute error was 0.41 eV (46% of the mean size) in rev-vdW-DF2, 0.50 (55%) in r²SCAN+rVV10, 0.35 (39%) in optB88-vdW and 0.16 (18%) in RPBE. On average rev-vdW-DF2 put the 7 from the gas 0.56 eV (77%) too low, the 5 splittings on the surface 0.29 eV (31%) too low and the 3 recombinations 0.28 eV (22%) too high. In rev-vdW-DF2, 29 differences between them of over 0.2 eV (0.87 on average) were 58% off, and 86% had the right sign. So rev-vdW-DF2 missed our pass mark (0.2 eV and 25%, with differences under 50% off and 85% right in sign). RPBE met it. Trends between faces are barely tested. No measured case had a halogen, a precursor or a large ligand, or was on Mo or a silicide.", "In all 26 whole reactions that were checked against tabulated enthalpies (of metal halides, carbonyls and RuO₄), all four methods put the way from the gaseous precursor to the film too far uphill, by a mean 1.6 to 1.9 eV a molecule (47% to 57% of the mean size). Their spread doesn't show this error, and how it's shared among the steps is unknown.", "That check is of clean faces. Among spectators only two values were checked, water's binding among O on Ru and CO's barrier to burning among O on Rh (with 0.44 of a layer, against the measured 0.5), and the mean absolute error was 0.18 eV (20% of the mean size) in rev-vdW-DF2, 0.33 (37%) in r²SCAN+rVV10, 0.18 (21%) in optB88-vdW and 0.27 (30%) in RPBE. These are too few for a pass.", "A lower arrangement may exist. A fragment that is no step's reactant has seldom had such a start.", "Of 161 random states and tops on covered faces, a search twice as long from another seed found one lower by over 0.1 eV for 29 (18%), by 1.12 eV at most, and only a higher one for 25. It found one for 1 of the 2 that had none.", "In 14 random cases with no spin in the narrower cells, VASP's r²SCAN+rVV10 gave the saddles' heights over their two ends within 0.008 eV of this program's on average (1.0% of their mean size), and 0.04 eV at worst."], "outcome": "The top is a saddle that was converged on DFT's forces, with a negative curvature along its mode. DFT relaxations from its two sides gave the structures before and after it. Those could stop at 0.05 eV/Å, so either may be a shelf and no true minimum.", "top_above_the_reactants_eV": {"covered": {"rev-vdW-DF2": 1.07, "r²SCAN+rVV10": 1.07, "optB88-vdW": 1.08, "RPBE": 1.88, "range": "0.81 eV, 64% of their mean size (0.01 eV without RPBE)"}, "clean": {"rev-vdW-DF2": 1.36, "r²SCAN+rVV10": 1.47, "optB88-vdW": 1.39, "RPBE": 2.11}}, "top_above_the_free_molecule_eV": {"covered": {"rev-vdW-DF2": -1.78, "r²SCAN+rVV10": -2.18, "optB88-vdW": -1.9, "RPBE": 2.29, "range": "4.47 eV, 219% of their mean size (0.40 eV without RPBE)", "signs": "differ, but only by RPBE's"}, "clean": {"rev-vdW-DF2": -1.72, "r²SCAN+rVV10": -1.99, "optB88-vdW": -1.86, "RPBE": 2.05}}, "rise_of_the_top_from_the_clean_face_eV": {"rev-vdW-DF2": -0.06, "r²SCAN+rVV10": -0.19, "optB88-vdW": -0.03, "RPBE": 0.24, "range": "0.43 eV, 331% of their mean size (0.16 eV without RPBE)", "signs": "differ, but only by RPBE's"}, "entrance": "PET-MAD pressed the molecule through the layer onto the slab and lifted it off in several ways, and DFT relaxed only the highest point of the lowest one or two, with the height of its centre held and springs that keep its bonds from stretching far, which can raise it. A point whose layer then moved by over 0.8 Å is passed over, so the easiest way in may be lower. It lay 3.0 Å from the slab, and at -0.54 eV against the free molecule in rev-vdW-DF2. So no clear barrier over the gas was seen, but the potential may hide one further in. The layer moved by up to 0.5 Å in that relaxation, so a point further in may lie higher.", "rates": {"about": "By transition-state theory, at kT/h over the highest in free energy of the top and the two sides, with no tunnelling, diffusion or count of equivalent paths. Where two fragments meet, a constant is per site, and is to be multiplied by both coverages. The adsorbate's atoms vibrate harmonically on a rigid slab, with imaginary modes and those under 50 cm⁻¹ raised to that, which understates the entropy of what is loosely bound. They leave out the layer's own vibrations and the entropy of its arrangements. The products apart have no energy here, so no rise to them is counted.", "°C": [200, 300, 400], "forward": {"rev-vdW-DF2_zero_point_change_to_the_top_eV": -0.08, "rev-vdW-DF2_prefactor_over_the_top_at_300_°C_per_s": "3.0e+11", "log10_rate_constant_per_s": {"rev-vdW-DF2": [0.9, 2.7, 4.0], "r²SCAN+rVV10": [0.9, 2.8, 4.1], "optB88-vdW": [0.8, 2.6, 4.0], "RPBE": [-7.7, -4.3, -2.0], "range": [8.6, 7.1, 6.1], "range_without_RPBE": [0.1, 0.2, 0.1]}}, "from_the_gas": {"about": "Of an ideal gas that is trapped at every collision, and then either leaves or takes this step, on 15 sites a nm². It assumes a free way to where the path begins, which may be a ready hole in the layer, so the real chance may be orders of magnitude lower.", "collisions_per_site_and_s_at_10_Pa": [4500.0, 4100.0, 3700.0], "log10_chance_per_collision_if_the_way_in_is_free": {"rev-vdW-DF2": [0.0, 0.0, -0.1], "r²SCAN+rVV10": [0.0, 0.0, 0.0], "optB88-vdW": [0.0, 0.0, 0.0], "RPBE": [-37.1, -32.7, -29.6], "range": [37.1, 32.7, 29.6], "range_without_RPBE": [0.0, 0.0, 0.1]}}}, "in_rev-vdW-DF2": {"apart": {"Mo((CH3)3CN)2(N(CH3)2)2*": "Mo to 1 Mo and 1 Si; N to 1 Si (×2)", "H*": "H to 1 Mo and 1 Si"}, "along_the_path": {"before": {"eV_against_the_top_on_the_structures_mesh": -0.56, "parting_C35–H38_Å": 1.11, "bonded": "Mo to 1 Mo and 3 Si; N to 1 Si (×3)"}, "top": {"eV_against_the_top_on_the_structures_mesh": 0.0, "parting_C35–H38_Å": 1.71, "bonded": "Mo to 1 Mo and 3 Si; N to 1 Si (×3); H to 1 Si"}, "after": {"eV_against_the_top_on_the_structures_mesh": -0.3, "parting_C35–H38_Å": 2.86, "bonded": "Mo to 1 Mo and 3 Si; N to 1 Si (×3); H to 1 Si"}}, "at_the_top": {"bonds_to_the_slab_Å": {"Mo1–Mo(s)": [2.5], "Mo1–Si(s)": [2.76, 2.81, 3.04], "N15–Si(s)": [1.81], "N29–Si(s)": [1.77], "H38–Si(s)": [1.57], "N43–Si(s)": [1.9]}, "own_bonds_Å": {"C2–C6": 1.53, "C6–C7": 1.55, "C6–C11": 1.55, "Mo1–N15": 2.0, "C6–N15": 1.51, "C16–C20": 1.55, "C20–C21": 1.55, "C20–C25": 1.53, "Mo1–N29": 2.02, "C20–N29": 1.51, "Mo1–N34": 2.23, "C30–N34": 1.47, "N34–C35": 1.32, "Mo1–N43": 2.26, "C39–N43": 1.47, "N43–C44": 1.47}, "bader_charge_e": -2.04, "bader_charges_e": {"Mo1": 1.42, "C2": 0.03, "C6": 0.33, "C7": 0.01, "C11": 0.01, "N15": -1.43, "C16": 0.01, "C20": 0.34, "C21": 0.02, "C25": 0.02, "N29": -1.47, "C30": 0.31, "N34": -1.15, "C35": 0.54, "C39": 0.31, "N43": -1.33, "C44": 0.3}, "work_function_eV": {"the_layer_alone": 4.91, "with_it": 3.56}, "wavenumbers_cm-1": "563i 71 72 85 89 96 105 113 131 133 170 175 178 192 210 213 218 222 232 241 243 248 260 264 268 271 282 289 289 300 306 324 327 361 368 385 396 411 426 449 468 492 506 520 531 537 544 590 607 683 767 771 799 883 884 889 895 901 919 928 931 936 958 987 1006 1008 1009 1012 1028 1075 1082 1085 1137 1141 1141 1146 1165 1170 1196 1198 1203 1212 1335 1338 1340 1343 1343 1369 1371 1381 1387 1409 1415 1419 1423 1425 1426 1429 1431 1432 1434 1438 1442 1445 1451 1452 1456 1461 1468 1478 1489 1723 2908 2926 2935 2937 2938 2941 2944 2945 2952 2967 2971 2987 2991 2993 2994 3006 3007 3010 3011 3018 3033 3049 3055 3063 3072 3089 3101 3168 3187", "to_the_nearest_spectators_Å": ["H47–H(l) 2.03", "H45–H(l) 2.13", "H42–H(l) 2.35"], "structure_Å": "Mo1 0.00 0.00 1.38; C2 -2.02 -1.08 4.23; H3 -2.58 -1.57 5.04; H4 -2.17 0.00 4.32; H5 -0.95 -1.29 4.38; C6 -2.51 -1.62 2.88; C7 -3.99 -1.26 2.64; H8 -4.19 -0.20 2.50; H9 -4.36 -1.80 1.75; H10 -4.59 -1.61 3.50; C11 -2.50 -3.17 2.95; H12 -2.55 -3.61 1.94; H13 -3.40 -3.50 3.49; H14 -1.64 -3.57 3.48; N15 -1.64 -1.08 1.77; C16 2.52 3.12 3.02; H17 2.71 3.57 2.04; H18 1.62 3.56 3.46; H19 3.36 3.40 3.67; C20 2.45 1.57 2.93; C21 3.93 1.13 2.86; H22 4.43 1.59 1.99; H23 4.08 0.05 2.81; H24 4.45 1.50 3.76; C25 1.80 1.04 4.22; H26 2.35 1.40 5.10; H27 0.76 1.40 4.29; H28 1.78 -0.06 4.25; N29 1.67 1.08 1.75; C30 -2.43 1.86 2.66; H31 -2.97 2.72 2.23; H32 -2.40 1.98 3.76; H33 -2.96 0.96 2.40; N34 -1.07 1.82 2.11; C35 -0.47 2.98 2.29; H36 -0.79 3.64 3.11; H37 0.51 3.14 1.87; H38 -1.27 4.22 1.42; C39 2.58 -1.77 2.12; H40 3.10 -2.73 2.01; H41 2.58 -1.48 3.18; H42 3.11 -1.02 1.53; N43 1.20 -1.90 1.63; C44 0.56 -2.96 2.42; H45 -0.35 -3.30 1.94; H46 0.34 -2.60 3.44; H47 1.25 -3.82 2.51; Mo(s) 0.04 0.01 -1.12; Si(s) 1.18 -2.30 -0.23; Si(s) 1.97 1.38 0.03; Si(s) -2.06 -1.36 0.03; Si(s) -1.43 4.52 -0.12; H(l) 2.11 -5.34 1.48; H(l) -0.07 -3.23 -0.17; H(l) 5.26 -1.94 1.50"}}, "notes": ["In RPBE the reactant lies above the free molecule at this structure, so barriers and rates from that state mean little there."], "notes_on_the_results": {"doubts": ["The top, with the layer, moves an atom of the slab by about 0.93 Å, so it doesn't simply lie on the face as that was cut.", "The clean face's top moves an atom of the slab by 0.81 Å, so it doesn't simply lie on the face as that was cut."]}, "run_times": ["a search for a fragment's layers with the learned potential PET-MAD (151 atoms): 2,622 s on 16 vCPUs (AMD EPYC).", "anneals by molecular dynamics, and relaxations with a learned potential, and not DFT (120 atoms): 87 s on one shared H100.", "relaxations with a learned potential, and not DFT (120 atoms): 2 s on one shared H100.", "rev-vdW-DF2 relaxation of a slab in our DFT code, 5 runs (120 atoms): 91 to 270 s each on 16 vCPUs (AMD EPYC, Intel Xeon).", "rev-vdW-DF2 single point on a slab in our DFT code, with a search for lower electronic states, 4 runs (120 to 167 atoms): 25 to 813 s each on 16 vCPUs (AMD EPYC, Intel Xeon).", "a search for a fragment's poses with the learned potential PET-MAD (159 atoms): 3,012 s on 16 vCPUs (AMD EPYC).", "a search for a step's saddles with the learned potential PET-MAD, 4 runs (159 to 167 atoms): 1,202 to 3,493 s each on 16 vCPUs (AMD EPYC, Intel Xeon).", "a search for a fragment's poses among spectators with the learned potential PET-MAD (167 atoms): 2,871 s on 16 vCPUs (Intel Xeon).", "rev-vdW-DF2 search for a saddle and its ends in our DFT code, with the learned potential PET-MAD choosing the steps, 4 runs (167 atoms): 1,045 to 19,804 s each on 16 vCPUs (AMD EPYC, Intel Xeon).", "r²SCAN+rVV10 single point on a slab in our DFT code, with a search for lower electronic states, 2 runs (120 to 167 atoms): 76 to 287 s each on 16 vCPUs (AMD EPYC, Intel Xeon).", "optB88-vdW single point on a slab in our DFT code, with a search for lower electronic states, 2 runs (120 to 167 atoms): 56 to 144 s each on 16 vCPUs (Intel Xeon).", "RPBE single point on a slab in our DFT code, with a search for lower electronic states, 2 runs (120 to 167 atoms): 77 to 130 s each on 16 vCPUs (Intel Xeon).", "rev-vdW-DF2 force constants of an adsorbate by finite differences in our DFT code, 8 runs (167 atoms): 735 to 3,936 s each on 16 vCPUs (AMD EPYC, Intel Xeon)."]}